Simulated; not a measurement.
{"formula": "Mg4Ta3NbN8", "space_group": "R-3m", "property": "optical response and colour of a metal", "method": {"name": "r²SCAN", "program": "dft", "known_error": "In our tests on 21 metals, its reflectance near 633 nm missed the measured one by 4 percentage points in the median, but by 19 to 28 in copper, TiN and AuAl₂, and in an earlier test by 38 in VN."}, "notes": ["The spectrum is that of independent particles, without local fields or spin–orbit coupling. The free electrons' damping isn't calculated, but taken as 0.1 eV. The transitions between bands are smeared by 0.1 eV, and their lifetimes, which would smooth peaks and dips, are left out.", "A reflectance is a flat surface's at normal incidence, and the colour is that of its mirror reflection in daylight. They and ε are means over polarisations. The film is free-standing and has that mean ε, and the sunlight is AM1.5G. The sphere is far smaller than the wavelength, and a value for a range is a mean over photon energy. The dip is the lowest clear local minimum from 390 to 750 nm, and its place is only rough.", "The lowest plasmon is taken as the first energy at which ε₁ rises through zero with an ε₂ under 2, or under 5 if that zero is sharp. The strongest peak of energy loss can lie far higher."], "values": {"unscreened_plasma_energy_of_free_electrons_eV": 5.23, "least_unscreened_plasma_energy_over_polarisations_eV": 2.67, "polarisation_of_plasmon_and_onset": "across c", "lowest_plasmon_eV": 2.13, "interband_onset_eV": null, "width_of_clear_window_above_plasmon_eV": 0.37, "reflectance_percent": {"450 nm": 26, "550 nm": 8, "633 nm": 50, "650 nm": 54}, "permittivity_at_633_nm": {"ε1": 0.48, "ε2": 0.72}, "dip_in_reflectance": {"wavelength_nm": 560, "reflectance_percent": 8}, "interband_ε2": {"0.5 eV": 2.5, "0.75 eV": 0.72, "1 eV": 0.4, "1.25 eV": 0.35, "1.5 eV": 0.37, "2 eV": 0.35, "3 eV": 6.6, "5 eV": 2.8}, "colour_CIELAB": {"L*": 49, "a*": 44, "b*": -13, "C*": 46}, "sunlight_absorbed_by_an_opaque_piece_percent": 48, "daylight_through_a_10_nm_film_percent": 91, "width_of_hyperbolic_range_eV": 0.94, "absorption_of_a_small_sphere_in_water_um2_per_um3": {"400 to 700 nm": 20, "700 to 1350 nm": 7.3}, "mean_interband_ε2_from_800_to_2500_nm": 0.65}, "structure": {"cell": {"a": 6.095, "c": 15.497}, "sites": [["Mg", "3a", 0, 0, 0], ["Mg", "9e", 0.5, 0, 0], ["Ta", "9d", 0.5, 0, 0.5], ["Nb", "3b", 0, 0, 0.5], ["N", "6c", 0, 0, 0.2472], ["N", "18h", 0.1648, 0.8352, 0.0853]], "relaxed_in": "r²SCAN", "starting_structure": "a calculated one from the Alexandria database"}, "ground_state": {"method": "r²SCAN", "program": "dft", "energy_above_hull_meV_per_atom": 99, "magnetic_order": "none"}, "notes_on_the_results": {"notes": ["The free electrons' plasma energy is 5.23 eV (6.1 across c and 2.7 along c). The plasmon is given for light polarised across c, where the crystal conducts best. With the transitions between bands, the lowest plasmon lies at 2.13 eV, where that polarisation's ε₁ rises through zero and ε₂, with the free electrons' part, is 0.80. By axis, the lowest plasmons are: 2.13 eV across c and 1.05 eV along c.", "Up to 8 eV, the mean ε₂ of the transitions between bands has a local peak of 7.8 at 3.2 eV. For light polarised across c, the ε₂ of the transitions between bands is already over 1 at 0.3 eV, the lowest energy that is looked at, so no onset is given. But it falls under 1 higher up. Counting only energies below 5 eV, it stays there longest from 0.74 eV, and that stretch ends at 2.50 eV. It stays under 1 from the plasmon up to 2.50 eV, which is a clear window of 0.37 eV.", "At 633 nm, by axis, ε is −2.0 + 0.94i across c and 5.5 + 0.29i along c. Depending on the polarisation, it reflects 67% across c and 16% along c, a contrast of 51 points.", "Between 0.5 and 5 eV, a small sphere of it in water absorbs with its most prominent peak at 1.85 eV, where its cross-section for each volume is 125 μm² per μm³ and ε is −3.5 + 1.1i for the polarisation that absorbs most. The sphere's plasmon needs ε₁ near −3.5 and a small ε₂.", "From 1.11 eV to 2.05 eV the crystal is hyperbolic: ε₁ is negative for one polarisation and positive for another, and in both larger in size than ε₂. The loss matters least at 1.43 eV, where ε is −12 + 1.7i across c and 3.4 + 0.47i along c. Its lower end is set by the positive ε₁, and just beyond it ε is 0.67 + 0.76i along c. Its upper end is set by the negative ε₁, and just beyond it ε is −0.77 + 0.84i across c."]}, "run_times": {"this_property": ["r²SCAN single point with independent-particle optics (16 atoms, 7×7×7 k-mesh, 144 bands, k·p interpolation between the k-points): 90 s on 4 vCPUs (AMD EPYC)."]}}